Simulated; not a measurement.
{"material": "amorphous SiO₂/largely crystalline HfO₂ with an oxide layer of 50% Ga and 50% Lu", "family": "dipole layers between amorphous silica and largely crystalline hafnia", "design": {"dopant": "Ga", "codopant": "Lu", "share": 50}, "added_cations_1e14_per_cm2": {"Ga": 3.63, "Lu": 3.63}, "method": "Learned potentials made this structure. NEP89 quenched the two films, and PET-MAD relaxed them, and then, with every mass set to 25 u, melted the middle of the stack at 5000 K, held it at 3200 K for 4.5 ps, cooled it to 1400 K in 9 ps and then to 100 K, and relaxed it. r²SCAN at 500 eV (PAW, Γ point, dipole correction) then relaxed it for up to 12 steps, towards 0.12 eV/Å. Atoms tagged 0 stayed where the potentials put them, and those tagged 2 moved as one body. The undoped stacks' and crystalline oxides' values were calculated beforehand in the DFT code, with the same PAW files. A threshold shift is the vacuum step of a blank, which is the same stack with a layer of HfO₂, less this stack's.", "check_against_measurements": "This method missed its check: for six elements, differences between mean shifts were 0.32 V off, where 0.25 was allowed and predicting no change gives 0.44. That supports a large change's direction, and not its size. The other quantities are unchecked. No measured shift was compared for Ga. No measured shift was compared for Lu.", "limits": "There is no silicon channel, gate metal or fixed charge, and the layer was put at the interface by hand. The potentials have no explicit long-range electrostatics. PET-MAD's energies favour large dipoles more than r²SCAN's do, so it probably exaggerates differences between layers. The slab's free faces can set its gap. The melt's height is fixed by an assumed volume for each oxide, which the added thickness mostly repeats.", "note": "This is one small glass. Its step scatters from glass to glass by 0.6 to 1.2 V, depending on the layer, so only the mean of many is a prediction. A state's shares are as the DFT code divides it among the atoms, and another division would give other shares.", "zero_of_the_shifts": "The blank only adds HfO₂ to HfO₂, which should shift nothing, yet its vacuum step lies 0.26 ± 0.05 V from that of the stack with no layer, for an unknown cause. So the zero of these shifts is unsure by about that much, and those from the blank were mostly more negative than the measured ones.", "threshold_shift_of_all_cells_V": {"mean": 0.022, "standard_error": 0.071, "cells": 127, "mean_from_the_stack_with_no_layer": 0.288}, "r2SCAN": {"vacuum_step_hafnia_less_silica_eV": -2.349, "slab_gap_eV": 3.677, "highest_filled_state_shares": {"O": 0.94, "Si": 0.03, "Hf": 0.0, "Ga": 0.01, "Lu": 0.03}, "lowest_empty_state_shares": {"O": 0.4, "Si": 0.0, "Hf": 0.6, "Ga": 0.0, "Lu": 0.0}, "threshold_shift_V": 0.932, "largest_force_left_eV_per_angstrom": 0.116, "dopants": {"Ga": {"effective_coordination_number": 3.85, "oxygen_bond_angstrom": 1.854, "share_of_its_oxygens_on_Si": 0.64, "share_of_its_oxygens_on_Hf": 0.36}, "Lu": {"effective_coordination_number": 4.74, "oxygen_bond_angstrom": 2.167, "share_of_its_oxygens_on_Si": 0.67, "share_of_its_oxygens_on_Hf": 0.27}}, "Si_O_Si_bridges": 38, "oxygens_on_one_Si": 20, "O_O_bonds": 0}, "structure_from_the_learned_potentials": {"cell_angstrom": [10.5, 10.5, 29.0], "elements": "O O O O O O Si O O O O O Si Si O O Si O O Si O O Si Si O O O Si O Si Si O O O O O Si O O O Si O O Si Si Si O Si Si Si Si Si O O Si Si O O O O O Si O O Si O O O O O O O Hf O Hf Hf O Hf Hf Hf O Hf O O O O O O O Hf Hf O Hf Hf O O O O Hf O O O Hf O O O O Hf O O O O O Hf O O O Hf Hf Hf O Hf O O O Hf Hf O O O O O O O O O O Hf Hf O O O Hf O O O O Ga Lu O Lu Lu Lu O Ga Ga O O O O Ga O O O", "tags": "11011101000011110100001111110101011001101010001011111001111110011000000121112121222212212121211121221121211211122111211112222122112212222121112211111111111111111111", "positions_angstrom": [[10.154, 8.97, 11.508], [9.964, 3.445, 11.718], [5.738, 10.232, 6.354], [6.87, 9.061, 15.302], [3.063, 6.669, 13.844], [5.004, 2.227, 9.824], [6.43, 6.566, 7.582], [8.997, 0.634, 12.695], [1.25, 0.537, 7.467], [0.655, 1.933, 5.347], [3.642, 8.702, 6.792], [6.142, 5.999, 9.104], [3.276, 4.277, 16.317], [5.23, 7.035, 10.022], [10.051, 1.364, 9.156], [7.605, 8.946, 12.221], [0.728, 7.141, 7.983], [2.319, 2.022, 9.365], [9.621, 7.134, 5.437], [8.644, 1.46, 8.322], [10.139, 5.967, 7.741], [3.02, 0.403, 5.674], [1.53, 6.116, 13.334], [3.052, 10.369, 15.401], [4.97, 9.093, 12.513], [6.431, 0.433, 11.004], [9.382, 8.95, 14.08], [0.718, 3.222, 12.733], [0.461, 9.756, 5.242], [8.509, 8.823, 15.41], [0.999, 1.764, 8.504], [1.651, 4.546, 12.943], [2.16, 6.698, 7.331], [0.895, 7.496, 9.546], [7.023, 2.99, 11.608], [4.944, 6.432, 6.868], [1.363, 0.512, 5.851], [7.613, 2.302, 9.272], [9.365, 6.505, 10.896], [7.773, 0.113, 8.095], [3.73, 1.233, 9.61], [8.379, 9.39, 5.925], [5.252, 7.05, 16.378], [7.14, 9.61, 6.982], [4.124, 10.233, 6.732], [3.674, 7.267, 7.503], [8.886, 4.704, 16.292], [10.28, 2.947, 6.332], [0.117, 7.491, 10.98], [9.065, 9.561, 12.567], [3.085, 1.207, 12.495], [6.494, 1.972, 10.46], [8.123, 7.112, 15.534], [0.056, 8.493, 7.388], [9.87, 8.713, 5.935], [6.22, 9.402, 11.524], [2.376, 5.663, 16.266], [3.424, 0.482, 11.039], [0.36, 6.29, 14.442], [1.274, 6.999, 12.02], [4.296, 2.171, 12.896], [9.252, 5.818, 6.384], [8.962, 2.128, 6.87], [6.037, 8.418, 10.242], [6.42, 7.476, 15.281], [9.746, 4.379, 5.741], [3.961, 7.389, 9.098], [6.796, 8.162, 7.646], [7.65, 5.815, 6.79], [4.055, 0.388, 8.225], [0.745, 3.134, 7.647], [2.827, 0.256, 13.828], [5.244, 6.629, 22.228], [0.545, 3.885, 17.82], [5.194, 0.356, 18.354], [8.687, 5.607, 18.165], [5.243, 2.745, 23.702], [7.038, 8.364, 19.609], [3.494, 4.041, 23.332], [1.968, 0.407, 18.366], [1.744, 2.745, 23.704], [6.995, 9.292, 23.329], [10.494, 0.262, 21.943], [6.994, 2.791, 21.747], [5.929, 6.827, 13.94], [5.246, 7.997, 23.699], [5.244, 10.437, 23.754], [3.568, 9.628, 18.13], [3.492, 2.79, 21.747], [1.723, 5.558, 18.452], [3.494, 9.291, 23.329], [4.447, 0.552, 15.971], [6.992, 4.041, 23.331], [0.057, 2.864, 19.574], [6.9, 4.331, 17.844], [2.576, 3.014, 15.673], [3.494, 0.263, 21.94], [6.801, 1.774, 17.966], [8.742, 6.627, 22.229], [10.497, 8.041, 21.743], [1.535, 9.313, 19.531], [3.469, 4.323, 17.988], [10.494, 9.289, 23.33], [1.797, 1.637, 20.103], [3.495, 5.514, 21.942], [8.73, 6.873, 20.102], [7.08, 6.86, 18.197], [1.744, 6.627, 22.227], [8.309, 4.833, 13.363], [8.656, 1.663, 19.959], [4.773, 4.364, 15.803], [8.744, 7.996, 23.7], [8.744, 10.438, 23.758], [6.976, 3.014, 19.597], [5.265, 4.242, 19.768], [4.803, 6.308, 11.37], [10.495, 2.789, 21.749], [8.568, 0.464, 18.008], [10.421, 8.073, 19.685], [3.534, 3.062, 19.702], [5.251, 9.431, 19.915], [5.245, 1.378, 22.229], [3.495, 8.04, 21.745], [1.744, 5.187, 23.754], [5.244, 5.187, 23.756], [5.296, 5.751, 18.305], [1.744, 1.377, 22.231], [8.745, 2.746, 23.704], [8.926, 1.886, 16.551], [8.846, 4.148, 19.516], [8.74, 5.187, 23.758], [6.992, 5.513, 21.942], [1.717, 6.86, 20.106], [6.998, 8.042, 21.744], [1.744, 7.995, 23.698], [6.996, 0.265, 21.941], [1.745, 10.436, 23.757], [3.503, 8.269, 19.638], [10.493, 4.041, 23.333], [10.478, 6.678, 18.123], [5.274, 6.915, 20.011], [8.924, 9.394, 19.487], [8.746, 1.378, 22.232], [10.492, 5.513, 21.944], [0.098, 1.227, 18.264], [5.299, 1.658, 20.075], [1.768, 0.488, 16.301], [7.627, 3.202, 16.428], [8.39, 4.776, 11.298], [10.44, 2.874, 14.156], [4.812, 2.382, 14.844], [8.361, 2.486, 13.296], [0.508, 2.374, 16.136], [2.959, 8.788, 15.591], [9.185, 5.644, 14.694], [4.57, 7.329, 12.832], [1.678, 2.009, 12.286], [6.873, 9.741, 18.067], [3.536, 1.704, 18.24], [1.779, 4.18, 19.954], [3.435, 7.101, 15.698], [3.453, 6.823, 18.24], [9.184, 9.524, 16.667], [6.891, 2.624, 14.887]]}, "structure_after_r2SCAN": {"cell_angstrom": [10.5, 10.5, 29.0], "elements": "O O O O O O Si O O O O O Si Si O O Si O O Si O O Si Si O O O Si O Si Si O O O O O Si O O O Si O O Si Si Si O Si Si Si Si Si O O Si Si O O O O O Si O O Si O O O O O O O Hf O Hf Hf O Hf Hf Hf O Hf O O O O O O O Hf Hf O Hf Hf O O O O Hf O O O Hf O O O O Hf O O O O O Hf O O O Hf Hf Hf O Hf O O O Hf Hf O O O O O O O O O O Hf Hf O O O Hf O O O O Ga Lu O Lu Lu Lu O Ga Ga O O O O Ga O O O", "tags": "11011101000011110100001111110101011001101010001011111001111110011000000121112121222212212121211121221121211211122111211112222122112212222121112211111111111111111111", "positions_angstrom": [[10.31, 8.897, 11.491], [10.111, 3.303, 11.71], [5.738, 10.232, 6.354], [7.065, 8.895, 15.288], [3.228, 6.494, 13.836], [5.019, 2.188, 9.873], [6.43, 6.566, 7.582], [9.186, 0.511, 12.731], [1.25, 0.537, 7.467], [0.655, 1.933, 5.347], [3.642, 8.702, 6.792], [6.142, 5.999, 9.104], [3.521, 4.036, 16.303], [5.226, 7.021, 10.018], [10.048, 1.372, 9.159], [7.737, 8.886, 12.151], [0.728, 7.141, 7.983], [2.316, 1.985, 9.394], [9.621, 7.134, 5.437], [8.644, 1.46, 8.322], [10.139, 5.967, 7.741], [3.02, 0.403, 5.674], [1.698, 6.006, 13.304], [3.268, 10.13, 15.358], [5.121, 9.055, 12.577], [6.52, 0.394, 11.009], [9.529, 8.763, 14.016], [0.868, 3.11, 12.726], [0.461, 9.756, 5.242], [8.697, 8.614, 15.361], [0.999, 1.764, 8.504], [1.788, 4.445, 12.875], [2.16, 6.698, 7.331], [0.957, 7.454, 9.539], [7.109, 2.915, 11.632], [4.944, 6.432, 6.868], [1.363, 0.512, 5.851], [7.61, 2.308, 9.266], [9.544, 6.404, 10.996], [7.773, 0.113, 8.095], [3.74, 1.2, 9.613], [8.379, 9.39, 5.925], [5.482, 6.842, 16.374], [7.14, 9.61, 6.982], [4.124, 10.233, 6.732], [3.674, 7.267, 7.503], [9.105, 4.512, 16.254], [10.28, 2.947, 6.332], [0.276, 7.416, 11.005], [9.206, 9.444, 12.541], [3.222, 1.05, 12.491], [6.523, 1.936, 10.474], [8.289, 6.921, 15.472], [0.056, 8.493, 7.388], [9.87, 8.713, 5.935], [6.325, 9.359, 11.524], [2.615, 5.411, 16.257], [3.484, 0.369, 11.008], [0.542, 6.161, 14.43], [1.462, 6.941, 12.021], [4.468, 1.978, 12.876], [9.252, 5.818, 6.384], [8.962, 2.128, 6.87], [6.054, 8.39, 10.254], [6.603, 7.312, 15.246], [9.746, 4.379, 5.741], [3.961, 7.389, 9.098], [6.796, 8.162, 7.646], [7.65, 5.815, 6.79], [4.055, 0.388, 8.225], [0.745, 3.134, 7.647], [2.984, 0.074, 13.813], [5.51, 6.306, 22.204], [0.773, 3.588, 17.797], [5.455, 0.031, 18.34], [8.962, 5.295, 18.164], [5.509, 2.422, 23.677], [7.3, 8.038, 19.582], [3.76, 3.718, 23.307], [2.223, 0.098, 18.338], [2.01, 2.422, 23.68], [7.261, 8.969, 23.305], [10.76, -0.061, 21.919], [7.26, 2.468, 21.723], [6.054, 6.72, 13.9], [5.512, 7.674, 23.675], [5.51, 10.114, 23.729], [3.824, 9.312, 18.104], [3.758, 2.467, 21.722], [1.967, 5.252, 18.441], [3.76, 8.968, 23.305], [4.668, 0.298, 15.919], [7.258, 3.718, 23.307], [0.309, 2.543, 19.546], [7.171, 4.008, 17.838], [2.838, 2.782, 15.618], [3.76, -0.06, 21.916], [7.042, 1.443, 17.964], [9.008, 6.304, 22.205], [10.763, 7.718, 21.719], [1.794, 8.989, 19.494], [3.67, 3.999, 17.971], [10.76, 8.966, 23.306], [2.062, 1.312, 20.083], [3.761, 5.191, 21.918], [8.995, 6.555, 20.087], [7.344, 6.532, 18.178], [2.01, 6.304, 22.203], [8.456, 4.688, 13.351], [8.91, 1.339, 19.951], [5.046, 4.143, 15.871], [9.01, 7.673, 23.676], [9.01, 10.115, 23.734], [7.228, 2.684, 19.574], [5.512, 3.921, 19.718], [4.806, 6.282, 11.359], [10.761, 2.466, 21.725], [8.819, 0.175, 17.982], [10.682, 7.768, 19.663], [3.782, 2.746, 19.676], [5.505, 9.106, 19.896], [5.511, 1.055, 22.205], [3.761, 7.717, 21.72], [2.01, 4.864, 23.73], [5.51, 4.864, 23.732], [5.565, 5.434, 18.252], [2.01, 1.054, 22.207], [9.011, 2.423, 23.68], [9.181, 1.685, 16.599], [9.105, 3.823, 19.509], [9.006, 4.864, 23.733], [7.258, 5.19, 21.918], [1.981, 6.54, 20.092], [7.264, 7.719, 21.72], [2.01, 7.672, 23.674], [7.262, -0.058, 21.917], [2.011, 10.113, 23.733], [3.762, 7.951, 19.607], [10.759, 3.718, 23.309], [10.734, 6.378, 18.111], [5.543, 6.592, 19.986], [9.194, 9.073, 19.444], [9.012, 1.055, 22.208], [10.758, 5.19, 21.919], [0.35, 0.907, 18.259], [5.556, 1.335, 20.067], [2.004, 0.238, 16.289], [7.892, 2.98, 16.388], [8.55, 4.672, 11.274], [10.599, 2.787, 14.164], [5.022, 2.14, 14.822], [8.511, 2.36, 13.239], [0.758, 2.122, 16.078], [3.184, 8.549, 15.546], [9.391, 5.463, 14.658], [4.682, 7.286, 12.833], [1.832, 1.884, 12.346], [7.135, 9.42, 18.069], [3.796, 1.387, 18.226], [2.02, 3.862, 19.942], [3.668, 6.858, 15.674], [3.716, 6.5, 18.23], [9.419, 9.288, 16.611], [7.112, 2.387, 14.884]]}, "run_times": ["melt and quench of 2 cells with the learned potential PET-MAD, 64 runs (164 atoms): 2,019 to 6,539 s each on 4 vCPUs (AMD EPYC, Intel Xeon).", "r²SCAN relaxation, 128 runs (164 atoms): 152 to 1,283 s each on 16 vCPUs (AMD EPYC, Intel Xeon).", "HSE06 single point, 3 runs (164 atoms): 629 to 732 s each on 16 vCPUs (AMD EPYC)."]}